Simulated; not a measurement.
{"formula": "CuAl2S4", "space_group": "Fd-3m", "property": "optical response and colour of a metal", "method": {"name": "r²SCAN", "program": "dft", "known_error": "In our tests on 21 metals, its reflectance near 633 nm missed the measured one by 4 percentage points in the median, but by 19 to 28 in copper, TiN and AuAl₂, and in an earlier test by 38 in VN."}, "notes": ["The spectrum is that of independent particles, without local fields or spin–orbit coupling. The free electrons' damping isn't calculated, but taken as 0.1 eV. The transitions between bands are smeared by 0.1 eV, and their lifetimes, which would smooth peaks and dips, are left out.", "A reflectance is a flat surface's at normal incidence, and the colour is that of its mirror reflection in daylight. They and ε are means over polarisations. The film is free-standing and has that mean ε, and the sunlight is AM1.5G. The sphere is far smaller than the wavelength, and a value for a range is a mean over photon energy. The dip is the lowest clear local minimum from 390 to 750 nm, and its place is only rough.", "These are the figures of the magnetic order that is given, and can change much with that order. The plasma energy and colour can be far off if the moments are false.", "The lowest plasmon is taken as the first energy at which ε₁ rises through zero with an ε₂ under 2, or under 5 if that zero is sharp. The strongest peak of energy loss can lie far higher."], "caution": "The crystal's structure or ground state is in some doubt; see the notes after the results.", "values": {"unscreened_plasma_energy_of_free_electrons_eV": 2.6, "lowest_plasmon_eV": 1.69, "interband_onset_eV": null, "width_of_clear_window_above_plasmon_eV": 3.0, "reflectance_percent": {"450 nm": 13, "550 nm": 7, "633 nm": 4, "650 nm": 3}, "permittivity_at_633_nm": {"ε1": 2.1, "ε2": 0.65}, "dip_in_reflectance": {"wavelength_nm": 680, "reflectance_percent": 2}, "interband_ε2": {"0.5 eV": 22, "0.75 eV": 5.8, "1 eV": 6.3, "1.25 eV": 3.2, "1.5 eV": 1.1, "2 eV": 0.62, "3 eV": 0.42, "5 eV": 2.1}, "colour_CIELAB": {"L*": 33, "a*": 0, "b*": -16, "C*": 16}, "sunlight_absorbed_by_an_opaque_piece_percent": 64, "daylight_through_a_10_nm_film_percent": 92, "absorption_of_a_small_sphere_in_water_um2_per_um3": {"400 to 700 nm": 3.2, "700 to 1350 nm": 29}, "mean_interband_ε2_from_800_to_2500_nm": 6.0}, "structure": {"origin_choice": 2, "cell": {"a": 9.901}, "sites": [["Cu", "8a", 0.125, 0.125, 0.125], ["Al", "16d", 0.5, 0.5, 0.5], ["S", "32e", 0.2573, 0.2573, 0.2573]], "relaxed_in": "r²SCAN", "starting_structure": "a calculated one from the Open Quantum Materials Database"}, "ground_state": {"method": "r²SCAN", "program": "dft", "energy_above_hull_meV_per_atom": 47, "magnetic_order": "antiferromagnetic", "kind_of_order_is_decided_in_this_method": false}, "notes_on_the_results": {"notes": ["With the transitions between bands, the lowest plasmon lies at 1.69 eV, where the mean ε₁ rises through zero and ε₂, with the free electrons' part, is 0.67.", "Up to 8 eV, the mean ε₂ of the transitions between bands has local peaks of 0.84 at 2.2 eV and 13 at 6.8 eV. It is already over 1 at 0.3 eV, the lowest energy that is looked at, so no onset is given. But it falls under 1 higher up. Counting only energies below 5 eV, it stays there longest from 1.53 eV, and that stretch ends at 4.69 eV. It stays under 1 from the plasmon up to 4.69 eV, which is a clear window of 3.00 eV.", "Between 0.5 and 5 eV, a small sphere of it in water absorbs with its most prominent peak at 1.40 eV, where its cross-section for each volume is 94 μm² per μm³ and ε is −3.3 + 1.6i. The sphere's plasmon needs ε₁ near −3.5 and a small ε₂.", "The remaining notes are on the crystal's structure and ground state.", "The magnetic order is undecided, since the lowest states are too close to rank with confidence. Only some starts reach its moments, and DFT often gives such a metal moments that the real one lacks, so this one's may not be real."]}, "run_times": {"this_property": ["r²SCAN single point with independent-particle optics (14 atoms, 7×7×7 k-mesh, 122 bands, k·p interpolation between the k-points, spin-polarised): 99 s on 4 vCPUs (AMD EPYC)."]}}